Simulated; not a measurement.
{"formula": "Na2PdF4", "space_group": "P2_1/c", "property": "band gap", "method": {"name": "HSE06, without phonons or spin–orbit coupling, but for the values that name the coupling", "program": "dft", "known_error": "We have no test on such crystals, and in our tests on nine compounds of Pd, Pt or Ir without moments, none an oxide, fluoride or chloride, HSE06 missed the measured gap by 0.3 eV on average, either way."}, "notes": ["If this gap lies between the filled and the empty d levels of Pd, excitations within that shell can absorb light far below it.", "HSE06's band edges were sought on its k-mesh, at points where the ground state's bands lie at or near their edges, and where its own levels pointed to a narrower gap. So a place that symmetry doesn't fix is usually taken from those bands, and is only rough.", "Coordinates of k are in the reciprocal axes of the conventional cell."], "caution": "The crystal's structure or ground state is in some doubt; see the notes after the results.", "values": {"band_gap_eV": 3.64, "gap_type": "indirect", "valence_top_at": "zone-boundary point k = (0.5, 0, 0)", "conduction_bottom_at": "zone-boundary point k = (0, 0.5, 0)", "least_direct_gap_eV": 3.68, "least_direct_gap_at": "near k = (0.5, 0.43, 0)", "band_gap_with_spin_orbit_eV": 3.61}, "structure": {"cell": {"a": 3.396, "b": 5.581, "c": 9.929, "beta": 93.99}, "sites": [["Na", "4e", 0.2795, 0.0437, 0.3488], ["Pd", "2a", 0, 0, 0], ["F", "4e", 0.2153, 0.1942, 0.5738], ["F", "4e", 0.2166, 0.6796, 0.661]], "relaxed_in": "r²SCAN", "starting_structure": "a calculated one from the Materials Project"}, "ground_state": {"method": "r²SCAN", "program": "dft", "energy_above_hull_meV_per_atom": 0, "band_gap_eV": 1.75, "magnetic_order": "none"}, "notes_on_the_results": {"notes": ["The gap with spin–orbit coupling is HSE06's, less the 0.03 eV that the coupling takes from the gap in r²SCAN on this structure.", "The remaining notes are on the crystal's structure and ground state.", "One compound that might be among its lowest competing phases, Na₁₇Pd₁₅F₄₈ (from the Materials Project, space group P1, with 160 atoms in its primitive cell), went uncalculated, so the energy above the hull may be too low."]}, "run_times": {"this_property": ["HSE06 single point with band energies (14 atoms, 48 k-points, bands at 5 k-points): 25 s on 16 vCPUs (AMD EPYC).", "r²SCAN+SOC single point with band energies (14 atoms, 48 k-points, with a search for the band edges over many further k-points): 15 s on 16 vCPUs (AMD EPYC).", "Together these used 11 vCPU-minutes.", "Of these, the runs added for a study of the band edges with spin–orbit coupling (methods run: r²SCAN+SOC) used 4.0 vCPU-minutes.", "A calculation may also rest on runs that weren't added for it."]}}